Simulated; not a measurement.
{"formula": "SrVN2", "space_group": "P2_1/c", "property": "surface energy and band edges", "of": {"face": "(1 1 0)", "termination": "half a plane of V2N4, with SrV at 1.05 Å beneath it as cut"}, "method": {"name": "r²SCAN on a slab, with HSE06 for the band edges that are marked so", "program": "dft", "known_error": "In our tests on ten faces, ionisation energies were on average 0.4 eV off in HSE06 and 0.8 in r²SCAN, and up to 1.1 and 1.7 too low (MgO), and seven faces' affinities 0.3 and 0.4 eV off on average, and up to 0.9 and 1.2; the surface energy is untested."}, "notes": ["The band edges given are the crystal's own.", "The surface stress is rough: in our test on one face of a metal, it went from 0.8 to 1.9 N/m with the mesh and the thickness.", "The cut leaves half of one plane on each side, and a face that ends in a whole plane can have very different values.", "The cut breaks 26.5 Sr–N (2.69 to 3.02 Å), 3.8 V–N (1.85 Å) and 1.9 V–V (2.53 Å) bonds per nm², for the two new faces together.", "The slab is bare and stoichiometric. A learned potential (PET-OMat) chose its cut and starting positions, from which r²SCAN relaxed it, with its middle held. A reconstruction may have been missed."], "caution": "Some of these results are doubtful; see the notes after them.", "values": {"surface_energy_J_per_m2": 1.18, "ionisation_energy_eV": 3.27, "electron_affinity_eV": 2.8, "ionisation_energy_hse06_eV": 3.52, "electron_affinity_hse06_eV": 2.07, "work_function_eV": 3.03, "gap_at_face_eV": 0.0, "tensile_surface_stress_averaged_over_directions_N_per_m": 0.0, "outer_atoms_move_out_from_slab_middle_A": {"V": -0.25, "N": {"least": -0.81, "greatest": -0.45}}}, "structure": {"cell": {"a": 6.267, "b": 7.343, "c": 5.673, "beta": 113.61}, "sites": [["Sr", "4e", 0.1549, 0.0741, 0.3164], ["V", "4e", 0.38, 0.6438, 0.4295], ["N", "4e", 0.239, 0.7305, 0.1027], ["N", "4e", 0.2898, 0.0972, 0.9217]], "relaxed_in": "r²SCAN", "starting_structure": "a calculated one from the Alexandria database", "slab": {"atoms": 80, "thickness_A": 22.6, "surface_cell": {"a": 5.67, "b": 9.65, "gamma": 105.1}}}, "ground_state": {"method": "r²SCAN", "program": "dft", "energy_above_hull_meV_per_atom": 77, "magnetic_order": "none"}, "notes_on_the_results": {"notes": ["Those differ slightly, which adds to the error of any difference between the runs, and can by itself fail a check.", "Relaxing moves N atoms by up to 1.2 Å, so the values are of a face that has rearranged, and may no longer end as it was cut.", "The face has states of its own at the Fermi level. Moments or a larger reconstruction could open a gap and lower the energy.", "HSE06 was run on a mesh that is coarse for a slab with no gap, so its band edges are less sure.", "The remaining notes are on the crystal's structure and ground state.", "In r²SCAN, a gap as narrow as this crystal's is often half the real one, or less."]}, "run_times": {"this_property": ["The learned potential PET-OMat, first guess at the structure, which DFT may not use (16 atoms): 9 s on 4 vCPUs (AMD EPYC).", "The learned potential PET-OMat, screening and relaxations of candidate slabs, 3 runs (at most 128 atoms): from 2.3 min (1 face) to 11 min (13 faces) on 16 vCPUs (AMD EPYC), summing to 17 min.", "r²SCAN relaxation in a fixed cell, 9 runs (cell with vacuum): from 18 s (32 atoms, 35 k-points, 4 steps) to 6.6 min (80 atoms, 28 k-points, 7 steps) on 16 vCPUs, summing to 11 min.", "r²SCAN single point, 2 runs (80 k-points, cell with vacuum): 61 s (32 atoms) and 69 s (48 atoms) on 16 vCPUs.", "r²SCAN single point (32 atoms, 12 k-points, cell with vacuum): 1.8 min on 4 vCPUs (Intel Xeon).", "r²SCAN single point, 8 runs: from 14 s (48 atoms, 12 k-points, cell with vacuum) to 2.0 min (80 atoms, 60 k-points, cell with vacuum) on 16 vCPUs, summing to 7.3 min.", "r²SCAN single point (32 atoms, 12 k-points, cell with vacuum): 84 s on 4 vCPUs (Intel Xeon).", "HSE06 single point with band energies (16 atoms, 72 k-points, bands at 4 k-points): 25 s on 16 vCPUs (AMD EPYC).", "r²SCAN single point with band energies, 2 runs (16 atoms, bands at 1 k-point): 16 s (72 k-points) and 17 s (90 k-points) on 4 vCPUs (Intel Xeon).", "r²SCAN single point with band energies (48 atoms, 72 k-points, bands at 16 k-points, cell with vacuum): 89 s on 16 vCPUs (AMD EPYC).", "HSE06 single point (32 atoms, 12 k-points, cell with vacuum): 8.4 min on 16 vCPUs (AMD EPYC).", "HSE06 single point, 2 runs (12 k-points, cell with vacuum): 2.4 min (32 atoms) and 4.8 min (48 atoms) on 16 vCPUs (Intel Xeon).", "Together these used 15 vCPU-hours.", "These runs were for 3 cuts of its faces together."]}}